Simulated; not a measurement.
{"material": "amorphous Sr₀.₉Zn₀.₁O₀.₈₆N₀.₁ on monolayer WS₂", "family": "amorphous insulators on monolayer channels", "design": {"channel": "WS2", "host": "Sr", "guest": "Zn", "share": 0.1, "nitrogen": 0.1}, "what": "one periodic stack of amorphous Sr₀.₉Zn₀.₁O₀.₈₆N₀.₁ and monolayer WS₂, with two interfaces", "formula": "Sr53W12Zn6H8N6O54S24", "method": "A stack is periodic, with one perfect trigonal prismatic sheet of 12 formula units between the two faces of a film of the insulator. The film was melted and quenched alone by the learned potential PET-MAD, with every mass set to 25 u, and four hydrogens on each face, which extra anions balance (two H₂O in an oxide). Restraints kept it within 21 Å, the anions apart, and each hydrogen on an anion near its face. That potential, with D3's dispersion, laid the sheet on the film and set the stack's height. Then r²SCAN+rVV10 relaxed its atoms for up to about eight steps at Γ, and r²SCAN at one other k-point lined up the sheet and the film's middle by the potentials at their atoms. The insulator's edges are medians over 6 cells of the glass alone, which PET-MAD quenched and r²SCAN relaxed. They are from PBE0 with 1/ε∞ of exact exchange, in one snapshot of PET-MAD's zero-point and 300 K vibrations. The sheet is cut from the 2H crystal, as r²SCAN+rVV10 relaxes that. Its edges are the free sheet's in HSE06, each moved as spin–orbit coupling moves r²SCAN's. The code is our DFT code, but for the crystal, the spin–orbit shifts and the glass's ε∞, which are VASP's.", "check_against_measurements": {"summary": "This method failed its check, against 20 barriers for holes by photoemission on MoS₂ and WS₂ of one or more layers. A change of insulator was 1.31 eV off (root mean square), where 0.5 was allowed and predicting no change gives 1.28. The values were 1.0 eV off, and the worst, one each of TiO₂ and ZnO, 2.5 eV. Three changes of channel on silica were 0.95 eV off, against 0.57. Six conduction edges by internal photoemission were from 0.4 eV too low to 1.4 eV too high. These figures are from before hydrogen was tethered to the anions in the melt. The channel's gap, which the barrier for electrons subtracts, is unchecked, as are the density, the permittivity and the bonds.", "properties": {}}, "caveats": ["The barriers rest on the dipoles of the film's faces, which the potential and the assumed amount of hydrogen set, and the standard errors leave that out. The potential feels no long-range field, and nothing keeps a film unpolarised. So a stack's barriers are for the film's middle, between faces whose own can differ by 2 eV. An insulator that is grown on a sheet may meet it quite differently, and its screening of the sheet's gap isn't included.", "A stack has a gap if r²SCAN gives it over 0.3 eV at its one k-point. The others are averaged in, and the mean is unsound if they are the majority.", "By our own rule, a cell is partly crystallised if its cations' strongest Bragg peak is over half a perfect crystal's. Glassy ones have 0.15 to 0.4 of it, and some lie between.", "The hybrid's gaps of these glasses can miss those of real films by about 2 eV either way. Silica's is 9.9 eV against a measured 8.9 (Afanas'ev and Stesmans, 2000).", "The quick quench leaves defects in some films, such as molecules of water, or silicon with under four anions."], "this_stack": {"electron_barrier_ev": 1.668, "hole_barrier_ev": -0.657, "r2scan_gap_at_one_k_point_ev": 0.563}, "mean_of_all_stacks": {"electron_barrier_ev": null, "hole_barrier_ev": null, "percent_with_a_gap": 6.25}, "partly_crystallised": false, "strongest_bragg_peak_of_the_cations": 0.214, "closest_pair_across_without_hydrogen": {"atoms": "S–N", "angstrom": 1.87}, "hydrogens_on_no_anion": 0, "quench_ps": 14.7, "structure_from_learned_potential": {"lattice_angstrom": [[10.97, 0.0, 0.0], [-5.485, 9.5, 0.0], [0.0, 0.0, 28.57]], "sites_fractional": [["W", 0.1483, 0.6661, 0.0435], ["S", 0.8128, 0.3326, 0.9895], ["S", 0.8152, 0.3336, 0.0997], ["W", 0.3156, 0.9992, 0.044], ["S", 0.9799, 0.6645, 0.9891], ["S", 0.9835, 0.6673, 0.0989], ["W", 0.1449, 0.1668, 0.0434], ["S", 0.8132, 0.8326, 0.9897], ["S", 0.8164, 0.8338, 0.0993], ["W", 0.3144, 0.5005, 0.0434], ["S", 0.9785, 0.1654, 0.9887], ["S", 0.9812, 0.1671, 0.099], ["W", 0.4806, 0.8319, 0.0442], ["S", 0.1473, 0.4988, 0.9887], ["S", 0.1476, 0.4997, 0.0985], ["W", 0.4814, 0.333, 0.0447], ["S", 0.1462, 0.9984, 0.9896], ["S", 0.148, 0.0012, 0.0966], ["W", 0.6482, 0.6664, 0.0449], ["S", 0.315, 0.3328, 0.9892], ["S", 0.3116, 0.3321, 0.0972], ["W", 0.8152, 0.0003, 0.0446], ["S", 0.483, 0.6667, 0.9893], ["S", 0.4802, 0.6652, 0.0992], ["W", 0.6479, 0.1673, 0.0451], ["S", 0.3158, 0.8331, 0.9888], ["S", 0.3135, 0.8321, 0.0986], ["W", 0.8152, 0.4993, 0.0448], ["S", 0.4825, 0.1679, 0.9903], ["S", 0.4793, 0.1658, 0.0996], ["W", 0.9799, 0.8309, 0.0436], ["S", 0.6489, 0.5001, 0.9908], ["S", 0.6481, 0.4996, 0.0996], ["W", 0.9801, 0.3324, 0.0439], ["S", 0.6472, 0.0, 0.9905], ["S", 0.6476, 0.9993, 0.0993], ["O", 0.7329, 0.7808, 0.6916], ["Sr", 0.8789, 0.538, 0.3708], ["O", 0.2001, 0.1574, 0.5348], ["O", 0.0304, 0.0844, 0.6499], ["Sr", 0.7939, 0.6779, 0.2731], ["Sr", 0.1962, 0.8701, 0.3727], ["Sr", 0.4633, 0.8551, 0.2015], ["Sr", 0.6863, 0.4451, 0.5259], ["O", 0.6903, 0.2833, 0.3479], ["Sr", 0.1426, 0.9927, 0.5966], ["N", 0.3248, 0.5875, 0.231], ["Sr", 0.103, 0.679, 0.8763], ["O", 0.9844, 0.1089, 0.3279], ["O", 0.7425, 0.1121, 0.4485], ["Sr", 0.1916, 0.6441, 0.4892], ["Sr", 0.992, 0.8842, 0.7], ["O", 0.0766, 0.9653, 0.4311], ["O", 0.5094, 0.4046, 0.892], ["Sr", 0.5459, 0.8116, 0.8234], ["O", 0.3929, 0.2182, 0.8181], ["Sr", 0.9039, 0.1868, 0.8384], ["O", 0.3828, 0.0194, 0.6214], ["O", 0.6729, 0.7951, 0.2323], ["Sr", 0.9477, 0.5352, 0.6823], ["O", 0.0801, 0.761, 0.6392], ["O", 0.6926, 0.4139, 0.7574], ["O", 0.1878, 0.4755, 0.558], ["O", 0.7941, 0.4818, 0.6139], ["Sr", 0.2767, 0.3751, 0.4847], ["O", 0.4811, 0.5848, 0.7821], ["Zn", 0.7447, 0.4963, 0.196], ["O", 0.5224, 0.7446, 0.6126], ["N", 0.9686, 0.4377, 0.8221], ["O", 0.9631, 0.6874, 0.7453], ["Sr", 0.9394, 0.3688, 0.5684], ["Sr", 0.7227, 0.994, 0.7304], ["O", 0.3666, 0.8399, 0.532], ["Zn", 0.708, 0.1343, 0.5108], ["O", 0.7325, 0.9556, 0.8831], ["Sr", 0.3015, 0.8784, 0.6901], ["Sr", 0.4779, 0.6731, 0.3046], ["Sr", 0.1409, 0.3203, 0.2762], ["O", 0.271, 0.8778, 0.2205], ["Sr", 0.6419, 0.3188, 0.8429], ["O", 0.5012, 0.0846, 0.8814], ["O", 0.4669, 0.3944, 0.6572], ["Zn", 0.7513, 0.2777, 0.7501], ["O", 0.4201, 0.9989, 0.418], ["Zn", 0.4632, 0.0146, 0.5618], ["Sr", 0.5016, 0.0172, 0.3296], ["O", 0.6687, 0.924, 0.3449], ["O", 0.3439, 0.1173, 0.3214], ["O", 0.6789, 0.1242, 0.7922], ["O", 0.2575, 0.0288, 0.7328], ["O", 0.4671, 0.8466, 0.7392], ["O", 0.3307, 0.4326, 0.3368], ["O", 0.0058, 0.4316, 0.3208], ["Sr", 0.1394, 0.6656, 0.2706], ["Sr", 0.3048, 0.1296, 0.8976], ["Sr", 0.9441, 0.0674, 0.4799], ["Sr", 0.412, 0.4341, 0.1939], ["N", 0.6035, 0.1992, 0.544], ["O", 0.1083, 0.1691, 0.8683], ["O", 0.934, 0.2462, 0.2246], ["O", 0.0848, 0.291, 0.4297], ["Sr", 0.0816, 0.8812, 0.1912], ["Sr", 0.3111, 0.3584, 0.5912], ["N", 0.596, 0.4077, 0.238], ["O", 0.3081, 0.7266, 0.837], ["Sr", 0.8009, 0.9562, 0.6107], ["O", 0.3886, 0.6235, 0.4527], ["Sr", 0.9263, 0.7329, 0.4728], ["Sr", 0.5511, 0.8776, 0.4225], ["Sr", 0.602, 0.2404, 0.4272], ["O", 0.7373, 0.8076, 0.4554], ["Sr", 0.4169, 0.3033, 0.7377], ["Sr", 0.5657, 0.558, 0.4217], ["O", 0.5121, 0.504, 0.544], ["O", 0.8058, 0.6461, 0.8549], ["O", 0.7429, 0.5017, 0.445], ["O", 0.9765, 0.5922, 0.5326], ["Sr", 0.0706, 0.2888, 0.6929], ["Sr", 0.3002, 0.0647, 0.4766], ["Sr", 0.8819, 0.2153, 0.376], ["N", 0.9253, 0.6283, 0.2091], ["Sr", 0.794, 0.0225, 0.2694], ["Sr", 0.8576, 0.8717, 0.3709], ["Sr", 0.6565, 0.6118, 0.623], ["Sr", 0.2773, 0.6904, 0.6024], ["Sr", 0.3926, 0.1249, 0.2385], ["Zn", 0.9444, 0.6717, 0.5878], ["Sr", 0.204, 0.5329, 0.3817], ["Sr", 0.7335, 0.6666, 0.7708], ["O", 0.8621, 0.9448, 0.7884], ["Sr", 0.5898, 0.2534, 0.6346], ["Sr", 0.7859, 0.3224, 0.2659], ["Sr", 0.5473, 0.7288, 0.5242], ["O", 0.9868, 0.7533, 0.3227], ["O", 0.4063, 0.2929, 0.4359], ["O", 0.8238, 0.2504, 0.6913], ["O", 0.6022, 0.0666, 0.2506], ["Zn", 0.9207, 0.5433, 0.7867], ["O", 0.1483, 0.9092, 0.8564], ["Sr", 0.5134, 0.3654, 0.3231], ["Sr", 0.2047, 0.1892, 0.3762], ["Sr", 0.3279, 0.3963, 0.8404], ["Sr", 0.2146, 0.5576, 0.7742], ["O", 0.8732, 0.801, 0.5737], ["O", 0.1902, 0.312, 0.7631], ["O", 0.8451, 0.1195, 0.5496], ["Sr", 0.4658, 0.6544, 0.6971], ["O", 0.3239, 0.754, 0.334], ["Sr", 0.1271, 0.0709, 0.7938], ["N", 0.2146, 0.1788, 0.2084], ["O", 0.6696, 0.6192, 0.3449], ["O", 0.1896, 0.5542, 0.6831], ["O", 0.0795, 0.6604, 0.4216], ["Sr", 0.3757, 0.977, 0.8052], ["Sr", 0.9267, 0.9017, 0.8788], ["H", 0.9345, 0.2447, 0.191], ["H", 0.6682, 0.7545, 0.202], ["H", 0.1386, 0.1839, 0.1889], ["H", 0.2533, 0.5628, 0.204], ["H", 0.5382, 0.0421, 0.9021], ["H", 0.7024, 0.9615, 0.9142], ["H", 0.7223, 0.5896, 0.8735], ["H", 0.5393, 0.4546, 0.9211]]}, "structure_after_r2scan": {"lattice_angstrom": [[10.97, 0.0, 0.0], [-5.485, 9.5, 0.0], [0.0, 0.0, 28.57]], "sites_fractional": [["W", 0.107, 0.6832, 0.0532], ["S", 0.7833, 0.3538, 0.9982], ["S", 0.7829, 0.3493, 0.1074], ["W", 0.283, 0.0163, 0.0524], ["S", 0.951, 0.6832, 0.994], ["S", 0.9487, 0.6784, 0.1156], ["W", 0.1156, 0.1851, 0.0513], ["S", 0.7885, 0.8504, 0.9976], ["S", 0.7848, 0.8521, 0.1077], ["W", 0.2863, 0.5192, 0.0505], ["S", 0.9501, 0.1864, 0.9962], ["S", 0.9506, 0.1851, 0.1063], ["W", 0.454, 0.8513, 0.051], ["S", 0.1159, 0.5205, 0.997], ["S", 0.1188, 0.5175, 0.1069], ["W", 0.4473, 0.3481, 0.0523], ["S", 0.1138, 0.0129, 0.9977], ["S", 0.1159, 0.0164, 0.107], ["W", 0.6193, 0.6863, 0.0519], ["S", 0.2837, 0.3499, 0.9955], ["S", 0.2799, 0.3511, 0.1059], ["W", 0.7857, 0.0201, 0.0515], ["S", 0.4542, 0.6853, 0.9959], ["S", 0.4512, 0.6836, 0.1059], ["W", 0.6137, 0.1802, 0.0522], ["S", 0.2809, 0.8482, 0.9972], ["S", 0.2846, 0.8498, 0.1066], ["W", 0.798, 0.5305, 0.054], ["S", 0.4492, 0.1833, 0.998], ["S", 0.4478, 0.1821, 0.1078], ["W", 0.9497, 0.8379, 0.0534], ["S", 0.6222, 0.5186, 0.9991], ["S", 0.6179, 0.5184, 0.1073], ["W", 0.9512, 0.3518, 0.0519], ["S", 0.6189, 0.0187, 0.9958], ["S", 0.6187, 0.0166, 0.1071], ["O", 0.741, 0.774, 0.6884], ["Sr", 0.8842, 0.537, 0.3655], ["O", 0.199, 0.1493, 0.5294], ["O", 0.038, 0.0778, 0.6474], ["Sr", 0.7895, 0.6604, 0.2678], ["Sr", 0.2004, 0.8677, 0.3666], ["Sr", 0.4693, 0.8469, 0.2011], ["Sr", 0.6966, 0.4437, 0.5228], ["O", 0.6991, 0.2778, 0.3469], ["Sr", 0.1461, 0.9851, 0.5932], ["N", 0.3338, 0.5825, 0.2309], ["Sr", 0.1617, 0.685, 0.8828], ["O", 0.9897, 0.1041, 0.3242], ["O", 0.7505, 0.1066, 0.4464], ["Sr", 0.194, 0.6343, 0.4854], ["Sr", 0.9983, 0.8808, 0.6987], ["O", 0.0804, 0.9602, 0.424], ["O", 0.5019, 0.3852, 0.8958], ["Sr", 0.587, 0.7837, 0.8292], ["O", 0.3945, 0.2031, 0.8178], ["Sr", 0.9316, 0.1934, 0.8327], ["O", 0.3864, 0.998, 0.6162], ["O", 0.6756, 0.7818, 0.2296], ["Sr", 0.9544, 0.5267, 0.681], ["O", 0.0808, 0.7549, 0.6382], ["O", 0.6755, 0.392, 0.7517], ["O", 0.1975, 0.476, 0.5532], ["O", 0.7994, 0.4711, 0.6105], ["Sr", 0.287, 0.3724, 0.4809], ["O", 0.4762, 0.5574, 0.7748], ["Zn", 0.7519, 0.4844, 0.1878], ["O", 0.5329, 0.7372, 0.6085], ["N", 0.0112, 0.4653, 0.8295], ["O", 0.9732, 0.6812, 0.7445], ["Sr", 0.9498, 0.3679, 0.5672], ["Sr", 0.7318, 0.9861, 0.7314], ["O", 0.3828, 0.8276, 0.5255], ["Zn", 0.7126, 0.1275, 0.5099], ["O", 0.7535, 0.9715, 0.8839], ["Sr", 0.3026, 0.8674, 0.6884], ["Sr", 0.4886, 0.6717, 0.3043], ["Sr", 0.1496, 0.3177, 0.275], ["O", 0.2831, 0.8786, 0.221], ["Sr", 0.6433, 0.3185, 0.8406], ["O", 0.5188, 0.0873, 0.8825], ["O", 0.4674, 0.3836, 0.6527], ["Zn", 0.7451, 0.2686, 0.7445], ["O", 0.4241, 0.9977, 0.4121], ["Zn", 0.4683, 0.0049, 0.5552], ["Sr", 0.507, 0.0113, 0.3281], ["O", 0.6716, 0.9164, 0.3428], ["O", 0.3506, 0.1123, 0.3139], ["O", 0.694, 0.128, 0.7913], ["O", 0.2655, 0.0239, 0.7298], ["O", 0.4762, 0.8415, 0.7365], ["O", 0.3426, 0.4316, 0.3341], ["O", 0.0142, 0.4293, 0.3179], ["Sr", 0.1595, 0.658, 0.2693], ["Sr", 0.3084, 0.1061, 0.898], ["Sr", 0.9528, 0.066, 0.4792], ["Sr", 0.4343, 0.4431, 0.1972], ["N", 0.5948, 0.1931, 0.535], ["O", 0.1155, 0.1504, 0.8691], ["O", 0.9426, 0.2395, 0.224], ["O", 0.0941, 0.287, 0.4255], ["Sr", 0.096, 0.9101, 0.2178], ["Sr", 0.3121, 0.3525, 0.5875], ["N", 0.6287, 0.4063, 0.2371], ["O", 0.3552, 0.7347, 0.8375], ["Sr", 0.8058, 0.9497, 0.6091], ["O", 0.3934, 0.6169, 0.4478], ["Sr", 0.9338, 0.73, 0.4693], ["Sr", 0.5515, 0.8736, 0.4225], ["Sr", 0.6138, 0.2368, 0.4276], ["O", 0.7436, 0.8026, 0.4516], ["Sr", 0.4148, 0.2953, 0.7359], ["Sr", 0.5753, 0.5572, 0.4189], ["O", 0.5154, 0.4946, 0.5395], ["O", 0.7374, 0.6425, 0.8525], ["O", 0.7525, 0.5003, 0.4403], ["O", 0.9826, 0.5893, 0.5289], ["Sr", 0.08, 0.2834, 0.6924], ["Sr", 0.3068, 0.0645, 0.4713], ["Sr", 0.889, 0.2114, 0.3746], ["N", 0.9262, 0.6499, 0.1803], ["Sr", 0.7984, 0.0129, 0.2678], ["Sr", 0.8563, 0.8709, 0.3704], ["Sr", 0.6626, 0.6029, 0.6193], ["Sr", 0.2911, 0.6933, 0.5989], ["Sr", 0.4251, 0.1312, 0.2334], ["Zn", 0.951, 0.6651, 0.5855], ["Sr", 0.2114, 0.5288, 0.3798], ["Sr", 0.7332, 0.6402, 0.765], ["O", 0.8645, 0.9265, 0.7888], ["Sr", 0.5851, 0.2429, 0.63], ["Sr", 0.7925, 0.3087, 0.2667], ["Sr", 0.5535, 0.7223, 0.5215], ["O", 0.0106, 0.7531, 0.301], ["O", 0.4149, 0.2907, 0.4288], ["O", 0.8355, 0.2442, 0.6903], ["O", 0.6114, 0.06, 0.2488], ["Zn", 0.9728, 0.5692, 0.7912], ["O", 0.149, 0.8855, 0.8601], ["Sr", 0.5182, 0.3537, 0.3266], ["Sr", 0.207, 0.1836, 0.3729], ["Sr", 0.3228, 0.3718, 0.8404], ["Sr", 0.2516, 0.5674, 0.7733], ["O", 0.8785, 0.7942, 0.5703], ["O", 0.1709, 0.2871, 0.7671], ["O", 0.8521, 0.1189, 0.5484], ["Sr", 0.477, 0.6536, 0.6921], ["O", 0.3313, 0.7493, 0.3314], ["Sr", 0.1374, 0.0453, 0.7952], ["N", 0.2414, 0.1896, 0.2097], ["O", 0.6897, 0.6187, 0.3415], ["O", 0.2018, 0.5518, 0.6817], ["O", 0.0842, 0.6588, 0.4155], ["Sr", 0.42, 0.9765, 0.8025], ["Sr", 0.9258, 0.8852, 0.8769], ["H", 0.9388, 0.2304, 0.1905], ["H", 0.6962, 0.7695, 0.1976], ["H", 0.1735, 0.1974, 0.1865], ["H", 0.2627, 0.5506, 0.2034], ["H", 0.5746, 0.0464, 0.8922], ["H", 0.73, 0.9889, 0.9147], ["H", 0.6632, 0.5707, 0.8718], ["H", 0.534, 0.4298, 0.9258]]}, "definitions": "The barrier for holes is the channel's valence edge less the insulator's, and that for electrons is the insulator's conduction edge less the channel's. By our own rule, the glass's valence edge passes over one filled level for every 20 anions, which in oxides usually puts it 0.2 to 0.7 eV under the highest, and with nitrogen can put it further. Its conduction edge passes over up to as many empty levels that are spread over fewer than ten atoms.", "notes_on_the_results": {"why_null": "Most of this design's stacks have no gap, so charge can cross their interfaces and pin the line-up. The mean barriers are left null, as are those of each stack with no gap."}, "run_times": ["r²SCAN and HSE06 on the channel in our DFT code, 2 runs (3 to 12 atoms): 22 to 28 s each on 16 vCPUs (AMD EPYC, Intel Xeon).", "melt, quench and vibrations of the glass with PET-MAD, 6 runs (104 atoms): 2,010 to 2,328 s each on 4 vCPUs (AMD EPYC).", "r²SCAN relaxation of the glass in our DFT code, 6 runs (104 atoms): 210 to 1,118 s each on 16 vCPUs (AMD EPYC, Intel Xeon).", "levels of the glass in our DFT code, once with HSE06 and twice with dielectric-dependent PBE0, 6 runs (104 atoms): 412 to 640 s each on 16 vCPUs (AMD EPYC, Intel Xeon).", "melt and quench of the film with PET-MAD, 16 runs (127 atoms): 1,657 to 3,925 s each on 4 vCPUs (AMD EPYC).", "relaxation of the sheet on the film with PET-MAD and D3, 16 runs (163 atoms): 245 to 634 s each on 4 vCPUs (AMD EPYC).", "r²SCAN+rVV10 relaxation of the stack in our DFT code, 16 runs (163 atoms): 104 to 286 s each on 16 vCPUs (AMD EPYC, Intel Xeon)."]}